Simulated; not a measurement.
{"formula": "Ca2PdAuAs2", "space_group": "P-6m2", "property": "surface energy and work function", "of": {"face": "(0 0 0 1)", "terminations": ["AuAs, with Ca at 2.14 Å beneath it as cut", "Ca, with PdAs at 1.98 Å beneath it as cut"]}, "method": {"name": "r²SCAN on a slab", "program": "dft", "known_error": "In our r²SCAN tests, work functions were 0.2 eV too low on average and up to 0.7 (37 faces of 16 crystals), and five elements' mean surface energies within 21% of measurement; compounds' are untested."}, "notes": ["The surface stress is rough: in our test on one face of a metal, it went from 0.8 to 1.9 N/m with the mesh and the thickness.", "The cut breaks 18.7 Ca–As (3.28 Å) bonds per nm², for the two new faces together.", "The slab's two sides differ, so its energy and stress are their means, and any pair of numbers is in the order of the terminations.", "The slab is bare and stoichiometric. A learned potential (PET-OMat) chose its cut and starting positions, from which r²SCAN relaxed it, with its middle held. A reconstruction may have been missed, and no other thickness was tried.", "The values leave out spin–orbit coupling."], "caution": "Some of these results are doubtful; see the notes after them.", "values": {"mean_surface_energy_J_per_m2": 1.15, "work_function_eV": [5.6, 2.86], "mean_tensile_surface_stress_averaged_over_directions_N_per_m": -0.5, "outer_atoms_move_out_from_slab_middle_A": [{"Au": -0.07, "As": 0.06}, {"Ca": -0.32}]}, "structure": {"cell": {"a": 4.302, "c": 8.229}, "sites": [["Ca", "2g", 0, 0, 0.2401], ["Pd", "1c", "1/3", "2/3", 0], ["Au", "1f", "2/3", "1/3", 0.5], ["As", "1d", "1/3", "2/3", 0.5], ["As", "1e", "2/3", "1/3", 0]], "relaxed_in": "r²SCAN", "starting_structure": "a calculated one from the Open Quantum Materials Database", "slab": {"atoms": 12, "thickness_A": 16.5, "surface_cell": {"a": 4.3, "b": 4.3, "gamma": 120.0}}}, "ground_state": {"method": "r²SCAN", "program": "dft", "energy_above_hull_meV_per_atom": 0, "magnetic_order": "none"}, "notes_on_the_results": {"notes": ["The final run, on a finer mesh than the relaxation's, leaves forces of up to 0.11 eV/Å, so the moves are rough.", "Another cut of this face gives 1.02 J/m², as the mean of its two sides.", "Another cut of this face gives 1.06 J/m²."]}, "run_times": {"this_property": ["The learned potential PET-OMat, first guess at the structure, which DFT may not use (6 atoms): 11 s on 4 vCPUs (AMD EPYC).", "The learned potential PET-OMat, screening and relaxations of candidate slabs, 3 runs (at most 112 atoms): from 49 s (1 face) to 6.7 min (13 faces) on 16 vCPUs (AMD EPYC), summing to 9.4 min.", "r²SCAN relaxation in a fixed cell, 7 runs (cell with vacuum): from 20 s (12 atoms, 81 k-points, 4 steps) to 4.2 min (48 atoms, 25 k-points, 8 steps) on 16 vCPUs (Intel Xeon), summing to 16 min.", "r²SCAN single point, 9 runs: from 26 s (12 atoms, 832 k-points) to 2.7 min (48 atoms, 49 k-points, cell with vacuum) on 16 vCPUs (Intel Xeon), summing to 13 min.", "r²SCAN single point, 4 runs: from 32 s (6 atoms, 1,352 k-points) to 2.6 min (6 atoms, 1,560 k-points) on 4 vCPUs (Intel Xeon), summing to 5.7 min.", "Together these used 11 vCPU-hours.", "These runs were for 7 cuts of its faces together."]}}